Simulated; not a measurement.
{"fragment": "Al(C2H5)3", "formula": "AlC6H15", "covered_by": "acac*, 4 in the cell, or 2.2 a nm²", "abbreviations": {"acac": "acetylacetonate, C5H7O2"}, "face": "θ-CuAl₂(001)", "about": "Part of a network of reactions for the thermal atomic layer deposition of CuAl2 on itself. The slab was cut from the crystal at rev-vdW-DF2's lattice (a = 6.044, c = 4.870 Å), and is 7.1 Å thick, with its lowest 55% of atoms held and Al outermost. In rev-vdW-DF2 it had the lowest surface energy of 29 endings of 9 low-index faces that aren't polar, each in its smallest cell, at chemical potentials midway between those of the film's equilibria with its two neighbouring solids. In rev-vdW-DF2's tests of this slab with Cl, CO and an adatom, a finer k-mesh than the energies' moved an energy of adsorption by up to 0.07 eV (5.8%), a wider cell (where the site was the same) by 0.02 eV (1.8%), and more held layers by 0.10 eV (8.0%), where the percentages are of those energies' mean size. The film is taken to be this form of the crystal, though it may grow in another, or be amorphous.", "method": "Plane-wave PAW DFT in our DFT code. rev-vdW-DF2 made the structures and vibrations, from starts that learned potentials proposed, and r²SCAN+rVV10, optB88-vdW and RPBE are single points on those structures. optB88-vdW is close kin to rev-vdW-DF2, so their agreement shows little. RPBE has no dispersion, so it binds large fragments too weakly, to the slab and to each other. A star marks what is adsorbed. Energies are electronic, with no zero-point energy unless they say so. PET-MAD ran with D3 dispersion. The slab is Al80Cu30, with its lowest 60 atoms held, in a cell of 1.83 nm² by 27.5 Å, with a dipole correction. Its k-mesh is 2×2 shifted for structures and 3×3 for energies, which are extrapolated from a Gaussian smearing of 0.2 eV. Each energy had a search for lower electronic states. rev-vdW-DF2's also tested for a magnet, and the other methods have spin only where it found one. In a bond or a structure the slab's atoms are marked (s) and the layer's (l), and z is from the slab's highest atom under the layer alone. Atoms count as bonded within 1.22 times the sum of their covalent radii plus 0.1 Å, and hollows of different stacking aren't told apart. Wavenumbers are with the slab held still, so by the reduced mass the stretch of a bond to one of its atoms is too low, by up to about half where that atom is much the lighter. The layer is held still too, so the stretch of a heavy atom's bond to one of its light atoms can be several times too low. The layer's copies are spectators, and whatever the equation names is added to them. Every structure has that same count, which stay whole on the slab but are arranged anew, and its energy is taken against the layer alone, as its own search arranged it, which needn't be the lowest way. What is added can squeeze the spectators into the rest of a small cell, which can cost more than on a wide face at this coverage. Only a metal atom that is added, bare or in a complex, may bond to spectators, and not if one of its ligands is their like. Any other bond to one counts as another species, and so as another step. Whether such a layer would form, or last at a process's temperature, isn't tested here.", "the_layer_alone_in_rev-vdW-DF2": {"copies_by_their_bonds": {"C to 1 Al; O to 1 Al; O to 2 Al": 4}}, "known_errors": ["Against 9 binding energies of H, O and small molecules on Ru, Rh and Ir, derived from measurements, the mean absolute error was 0.33 eV (29% of the mean size) in rev-vdW-DF2, 0.49 (43%) in r²SCAN+rVV10, 0.33 (29%) in optB88-vdW and 0.29 (25%) in RPBE. In rev-vdW-DF2, all of them were too strong. RPBE's error is mostly that of NH₃ and two alkanes, which it binds too weakly or not at all. In rev-vdW-DF2, 7 differences between them of over 0.2 eV (0.61 on average) were 25% off, and 100% had the right sign. So rev-vdW-DF2 missed our pass mark (0.2 eV and 25%, with differences under 50% off and 85% right in sign). Trends between faces are barely tested. No measured case had a halogen, a precursor or a large ligand, or was on Mo or a compound.", "In all 26 whole reactions that were checked against tabulated enthalpies (of metal halides, carbonyls and RuO₄), all four methods put the way from the gaseous precursor to the film too far uphill, by a mean 1.6 to 1.9 eV a molecule (47% to 57% of the mean size). Their spread doesn't show this error, and how it's shared among the steps is unknown.", "That check is of clean faces. Among spectators only two values were checked, water's binding among O on Ru and CO's barrier to burning among O on Rh (with 0.44 of a layer, against the measured 0.5), and the mean absolute error was 0.18 eV (20% of the mean size) in rev-vdW-DF2, 0.33 (37%) in r²SCAN+rVV10, 0.18 (21%) in optB88-vdW and 0.27 (30%) in RPBE. These are too few for a pass.", "A lower arrangement may exist. A fragment that is no step's reactant has seldom had such a start.", "Of 161 random states and tops on covered faces, a search twice as long from another seed found one lower by over 0.1 eV for 29 (18%), by 1.12 eV at most, and only a higher one for 25. It found one for 1 of the 2 that had none.", "In 14 random cases with no spin in the narrower cells, VASP's r²SCAN+rVV10 gave the saddles' heights over their two ends within 0.008 eV of this program's on average (1.0% of their mean size), and 0.04 eV at worst."], "search": "The learned potential PET-MAD relaxed 56 starts, and then 32 changes to the lowest. The starts brought the free molecule down onto the layer or into a hole in it, or took its poses from the clean face, so a lower form may lie behind a barrier. Some were set aside, as a spectator broke up (2 starts); it broke up (2 starts). Another learned potential relaxed the lowest again. DFT relaxed 5 of the proposed structures.", "reaction": "Al(C2H5)3(g) → Al(C2H5)3*", "its_energy_eV": {"covered": {"rev-vdW-DF2": -0.84, "r²SCAN+rVV10": -0.9, "optB88-vdW": -1.14, "RPBE": 1.15, "range": "2.29 eV, 227% of their mean size (0.30 eV without RPBE)", "signs": "differ, but only by RPBE's"}, "clean": {"rev-vdW-DF2": -1.23, "r²SCAN+rVV10": -1.34, "optB88-vdW": -1.29, "RPBE": -0.02}}, "rise_from_the_clean_face_eV": {"rev-vdW-DF2": 0.39, "r²SCAN+rVV10": 0.44, "optB88-vdW": 0.15, "RPBE": 1.16, "range": "1.01 eV, 189% of their mean size (0.29 eV without RPBE)", "signs": "agree"}, "entrance": "PET-MAD pressed the molecule through the layer onto the slab and lifted it off in several ways, and DFT relaxed only the highest point of the lowest one or two, with the height of its centre held and springs that keep its bonds from stretching far, which can raise it. A point whose layer then moved by over 0.8 Å is passed over, so the easiest way in may be lower. It lay 6.5 Å from the slab, and at 0.36 eV against the free molecule in rev-vdW-DF2. It was still 1.2 Å above the layer there, so that energy probably comes from bending the molecule or rearranging the layer, which weren't told apart. It may be a real cost of getting ready to bind, or may be the search's. The layer moved by up to 0.5 Å in that relaxation, so a point further in may lie higher.", "in_rev-vdW-DF2": {"bonded": "no bond to the slab; Al to a spectator's O", "bonded_on_the_clean_face": "Al to 2 Al; C to 1 Al", "bonds_to_the_slab_Å": "none, and the nearest contact is 2.47 Å", "own_bonds_Å": {"Al1–C2": 2.01, "C2–C5": 1.53, "Al1–C9": 2.01, "C9–C12": 1.54, "Al1–C16": 2.0, "C16–C19": 1.54}, "bader_charge_e": -0.02, "bader_charges_e": {"Al1": 2.31, "C2": -0.61, "C5": 0.03, "C9": -0.6, "C12": 0.02, "C16": -0.62, "C19": 0.04}, "work_function_eV": {"the_layer_alone": 3.61, "with_it": 4.0}, "wavenumbers_cm-1": "41 61 69 79 88 95 101 118 124 151 159 166 193 219 226 256 310 321 483 510 564 589 612 620 864 875 895 914 920 931 972 984 995 1123 1153 1175 1195 1198 1214 1348 1353 1356 1361 1371 1399 1436 1437 1445 1445 1448 1455 2772 2861 2878 2887 2893 2898 2912 2914 2938 2952 2956 2961 2975 2976 2978", "to_the_nearest_spectators_Å": ["Al1–O(l) 1.99", "H4–H(l) 2.25", "H3–O(l) 2.43"], "structure_Å": "Al1 0.00 0.00 3.33; C2 -1.31 1.42 2.77; H3 -0.97 1.82 1.79; H4 -2.26 0.89 2.55; C5 -1.57 2.59 3.73; H6 -2.00 2.23 4.68; H7 -0.63 3.11 4.00; H8 -2.26 3.35 3.32; C9 -0.87 -1.77 2.96; H10 -1.20 -1.82 1.90; H11 -0.21 -2.65 3.07; C12 -2.11 -1.95 3.85; H13 -2.71 -2.85 3.59; H14 -1.83 -2.05 4.91; H15 -2.79 -1.09 3.79; C16 0.64 0.17 5.21; H17 -0.30 0.29 5.79; H18 1.19 1.11 5.40; C19 1.42 -1.02 5.80; H20 0.88 -1.97 5.64; H21 1.60 -0.93 6.88; H22 2.41 -1.14 5.32; O(l) 1.57 0.25 2.13; H(l) -4.38 1.49 3.01; O(l) 0.46 3.75 1.42"}, "notes": ["Some of the clean face's values are from a cell of another width.", "Al(C2H5)3* is bound differently on the clean face (Al to 2 Al; C to 1 Al), so the two faces' values are of unlike states."], "notes_on_the_results": {"doubts": ["Al(C2H5)3*, with the layer, moves an atom of the slab by about 0.89 Å, so it doesn't simply lie on the face as that was cut."]}, "run_times": ["a search for a fragment's layers with the learned potential PET-MAD (250 atoms): 6,349 s on 16 vCPUs (AMD EPYC).", "anneals by molecular dynamics, and relaxations with a learned potential, and not DFT (166 atoms): 135 s on one shared H100.", "relaxations with a learned potential, and not DFT, 2 runs (166 to 188 atoms): 4 s each on one shared H100.", "rev-vdW-DF2 relaxation of a slab in our DFT code, 10 runs (166 to 188 atoms): 133 to 796 s each on 16 vCPUs (AMD EPYC, Intel Xeon).", "rev-vdW-DF2 single point on a slab in our DFT code, with a search for lower electronic states, 5 runs (166 to 188 atoms): 69 to 481 s each on 16 vCPUs (AMD EPYC).", "a search for a fragment's poses with the learned potential PET-MAD (132 atoms): 2,181 s on 16 vCPUs (AMD EPYC).", "a search for a fragment's poses among spectators with the learned potential PET-MAD (188 atoms): 2,313 s on 16 vCPUs (AMD EPYC).", "r²SCAN+rVV10 single point on a slab in our DFT code, with a search for lower electronic states, 4 runs (166 to 188 atoms): 267 to 403 s each on 16 vCPUs (AMD EPYC).", "optB88-vdW single point on a slab in our DFT code, with a search for lower electronic states, 4 runs (166 to 188 atoms): 76 to 165 s each on 16 vCPUs (AMD EPYC).", "RPBE single point on a slab in our DFT code, with a search for lower electronic states, 4 runs (166 to 188 atoms): 63 to 153 s each on 16 vCPUs (AMD EPYC).", "rev-vdW-DF2 force constants of an adsorbate by finite differences in our DFT code, 4 runs (188 atoms): 1,066 to 1,357 s each on 16 vCPUs (AMD EPYC).", "rev-vdW-DF2 relaxation with a molecule's height held in our DFT code, with the learned potential PET-MAD choosing the steps (188 atoms): 227 s on 16 vCPUs (AMD EPYC).", "a run of our DFT code that needed more memory (188 atoms): 391 s on 16 vCPUs (AMD EPYC).", "rev-vdW-DF2 single point on a slab in our DFT code, with a search for lower electronic states (188 atoms): 419 s on 32 vCPUs (Intel Xeon)."]}